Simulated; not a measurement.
{"formula": "Ta5NbIr2", "space_group": "P-4m2", "property": "plasma frequency and Fermi velocity", "method": {"name": "r²SCAN", "program": "The DFT code and BoltzTraP2 26.3.1", "known_error": "In our tests on 28 metals, its plasma frequencies missed the measured ones by 13% in the median and were mostly too high, most of all in the magnets Fe and FeSn, at 1.7 and 2.6 times the measured."}, "notes": ["BoltzTraP2 interpolated the bands from 150 irreducible k-points. The sums over the Fermi surface are at 300 K, without spin–orbit coupling. The plasma frequency is Drude's, unscreened. All electrons are taken to have one mean free path λ, which isn't calculated. Correlations that make electrons heavier are left out."], "structure": {"cell": {"a": 5.149, "c": 5.126}, "sites": [["Ta", "1a", 0, 0, 0], ["Ta", "4k", 0.2503, 0.5, 0.2497], ["Nb", "1d", 0, 0, 0.5], ["Ir", "2g", 0, 0.5, 0.7516]], "relaxed_in": "r²SCAN", "starting_structure": "a calculated one from the Open Quantum Materials Database"}, "values": {"plasma_frequency_eV": 3.86, "rms_fermi_velocity_1e5_m_per_s": 5.49, "resistivity_times_mean_free_path_1e-16_ohm_m2": 18.5}, "ground_state": {"method": "r²SCAN", "program": "dft", "energy_above_hull_meV_per_atom": 0, "magnetic_order": "none"}, "notes_on_the_results": {"notes": ["On their own k-mesh, these sums have 0.32 states per eV and atom at the Fermi level.", "The resistivity times λ is 18.6 × 10⁻¹⁶ Ω m² in the ab plane and 18.4 along c, with a harmonic mean of 18.5."]}, "run_times": {"this_property": ["r²SCAN single point with band energies, 2 runs (8 atoms, 320 k-points): 19 s (bands at 70 k-points) and 27 s (bands at 150 k-points) on 4 vCPUs (AMD EPYC).", "r²SCAN single point with band energies (8 atoms, 320 k-points, bands at 320 k-points): 20 s on 16 vCPUs (AMD EPYC).", "BoltzTraP2, band interpolation and Boltzmann transport, 2 runs (8 atoms, 6 bands): 6 s (150 irreducible k-points) and 7 s (70 irreducible k-points) on 4 vCPUs (Intel Xeon).", "Together these used 9.3 vCPU-minutes."]}}